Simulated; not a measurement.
{"formula": "Ag3In", "space_group": "I4/mmm", "property": "Bader charges", "method": {"name": "r²SCAN, with Bader's analysis of the density", "program": "our DFT code", "known_error": "In our tests on over 100 crystals, our DFT code's and VASP's mean charges of an element differed by 0.01 e in the median, and by about 0.3 e at most, in perchlorates, where our DFT code's match a calculation with all the electrons."}, "notes": ["A Bader charge is not an oxidation state: in a salt it's usually smaller, and in an alloy it also counts how the atoms share the space.", "Our own script averages the atoms' charges, and gives any maximum of the density on a bond between two like atoms of a non-metal or metalloid to those atoms.", "Electrons between the atoms, as in an electride, count as an atom's unless the density has a maximum there."], "caution": "The crystal's structure or ground state is in some doubt; see the notes after the results.", "values": {"mean_charges_e": {"Ag": -0.14, "In": 0.43}, "mean_basin_volumes_Å3": {"Ag": 18.3, "In": 18.4}}, "structure": {"cell": {"a": 4.201, "c": 8.317}, "sites": [["Ag", "2a", 0, 0, 0], ["Ag", "4d", 0, 0.5, 0.25], ["In", "2b", 0, 0, 0.5]], "relaxed_in": "r²SCAN", "starting_structure": "a calculated one from the Alexandria database"}, "ground_state": {"method": "r²SCAN", "program": "our DFT code", "energy_above_hull_meV_per_atom": 6, "magnetic_order": "none"}, "notes_on_the_results": {"notes": ["The remaining notes are on the crystal's structure and ground state.", "The crystal lies 6 meV per atom above another structure of this formula, one built by analogy with a form of Au₃In, in space group Pmmn."]}, "run_times": {"this_property": ["Our DFT code, r²SCAN single point with Bader charges (4 atoms, 3,200 k-points): 19 s on 4 vCPUs (AMD EPYC)."]}}